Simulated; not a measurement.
{"material": "amorphous SiO₂/largely crystalline HfO₂ with an oxide layer of 50% Ce and 50% Ga", "family": "dipole layers between amorphous silica and largely crystalline hafnia", "design": {"dopant": "Ce", "codopant": "Ga", "share": 50}, "added_cations_1e14_per_cm2": {"Ce": 3.63, "Ga": 3.63}, "method": "Learned potentials made this structure. NEP89 quenched the two films, and PET-MAD relaxed them, and then, with every mass set to 25 u, melted the middle of the stack at 5000 K, held it at 3200 K for 4.5 ps, cooled it to 1400 K in 9 ps and then to 100 K, and relaxed it. r²SCAN at 500 eV (PAW, Γ point, dipole correction) then relaxed it for up to 12 steps, towards 0.12 eV/Å. Atoms tagged 0 stayed where the potentials put them, and those tagged 2 moved as one body. The undoped stacks' and crystalline oxides' values were calculated beforehand in the DFT code, with the same PAW files. A threshold shift is the vacuum step of a blank, which is the same stack with a layer of HfO₂, less this stack's.", "check_against_measurements": "This method missed its check: for six elements, differences between mean shifts were 0.32 V off, where 0.25 was allowed and predicting no change gives 0.44. That supports a large change's direction, and not its size. The other quantities are unchecked. No measured shift was compared for Ce. No measured shift was compared for Ga.", "limits": "There is no silicon channel, gate metal or fixed charge, and the layer was put at the interface by hand. The potentials have no explicit long-range electrostatics. PET-MAD's energies favour large dipoles more than r²SCAN's do, so it probably exaggerates differences between layers. The slab's free faces can set its gap. The melt's height is fixed by an assumed volume for each oxide, which the added thickness mostly repeats.", "note": "This is one small glass. Its step scatters from glass to glass by 0.6 to 1.2 V, depending on the layer, so only the mean of many is a prediction. A state's shares are as the DFT code divides it among the atoms, and another division would give other shares.", "zero_of_the_shifts": "The blank only adds HfO₂ to HfO₂, which should shift nothing, yet its vacuum step lies 0.26 ± 0.05 V from that of the stack with no layer, for an unknown cause. So the zero of these shifts is unsure by about that much, and those from the blank were mostly more negative than the measured ones. This layer's mean shift is negative from the blank and positive from the stack with no layer, so the calculation doesn't show which way it moves a threshold.", "threshold_shift_of_all_cells_V": {"mean": -0.253, "standard_error": 0.059, "cells": 126, "mean_from_the_stack_with_no_layer": 0.024}, "r2SCAN": {"vacuum_step_hafnia_less_silica_eV": -1.277, "slab_gap_eV": 1.565, "highest_filled_state_shares": {"O": 0.94, "Si": 0.01, "Hf": 0.03, "Ce": 0.02, "Ga": 0.01}, "lowest_empty_state_shares": {"O": 0.04, "Si": 0.0, "Hf": 0.0, "Ce": 0.96, "Ga": 0.0}, "threshold_shift_V": 0.73, "largest_force_left_eV_per_angstrom": 0.113, "dopants": {"Ce": {"effective_coordination_number": 4.93, "oxygen_bond_angstrom": 2.238, "share_of_its_oxygens_on_Si": 0.6, "share_of_its_oxygens_on_Hf": 0.35}, "Ga": {"effective_coordination_number": 3.88, "oxygen_bond_angstrom": 1.845, "share_of_its_oxygens_on_Si": 0.36, "share_of_its_oxygens_on_Hf": 0.64}}, "Si_O_Si_bridges": 38, "oxygens_on_one_Si": 21, "O_O_bonds": 0}, "structure_from_the_learned_potentials": {"cell_angstrom": [10.5, 10.5, 29.0], "elements": "O O Si Si O O O O O Si O O O Si Si Si O O Si O Si O O Si O Si O Si O O O O O O O Si Si O Si O Si Si Si O O O Si Si O Si O O O O Si O O Si O O O O O O Si O O O O O Si O Hf O O O O Hf Hf Hf O O O O O Hf O Hf O Hf O O O O Hf Hf O O Hf O O O Hf Hf Hf O O O O Hf O O Hf O O Hf Hf O O O O O O O O Hf O Hf O O O O Hf O O O Hf Hf O Hf O O Hf O Ce O Ce O O Ga Ce O O O O O O Ga O O Ga Ga Ce O O O", "tags": "0101110001010011111010110011101101100000001000010100000110111011010100112212122211112121211122221212111212221122211211221221111211121221222112121111111111111111111111", "positions_angstrom": [[4.548, 9.423, 6.259], [9.473, 3.608, 9.446], [1.286, 8.733, 8.868], [1.566, 0.921, 9.714], [6.422, 8.841, 15.288], [3.122, 0.491, 9.813], [8.358, 1.677, 8.429], [8.595, 7.397, 7.723], [8.01, 4.345, 7.534], [4.18, 5.429, 9.976], [7.079, 8.586, 5.77], [9.954, 2.342, 15.385], [4.397, 6.359, 8.646], [4.321, 5.8, 7.15], [5.681, 9.973, 14.269], [2.794, 0.076, 14.702], [9.108, 8.575, 10.318], [7.647, 4.512, 11.544], [9.033, 4.563, 10.686], [0.946, 1.65, 8.411], [9.353, 7.382, 9.237], [2.76, 8.645, 8.181], [5.918, 1.438, 9.664], [7.105, 4.238, 13.063], [8.089, 6.135, 5.543], [7.242, 4.876, 6.19], [7.904, 3.018, 13.712], [4.502, 2.303, 9.789], [1.838, 7.149, 15.615], [6.336, 0.711, 5.287], [2.558, 5.783, 13.108], [1.134, 2.897, 13.374], [6.229, 2.314, 7.327], [4.749, 6.965, 15.862], [1.948, 3.564, 15.59], [0.662, 1.818, 6.8], [0.393, 9.435, 6.193], [3.767, 2.085, 8.261], [6.037, 2.273, 5.729], [2.039, 2.406, 6.225], [8.977, 3.139, 7.998], [6.831, 1.205, 8.327], [0.535, 3.377, 14.852], [0.237, 0.528, 5.894], [6.647, 10.227, 7.706], [4.456, 2.57, 5.588], [3.451, 2.866, 6.844], [3.049, 6.537, 11.723], [1.895, 8.942, 5.752], [0.172, 2.492, 12.106], [9.952, 2.892, 6.716], [6.951, 3.549, 5.218], [3.434, 4.455, 7.126], [9.718, 8.455, 5.6], [8.378, 7.651, 6.135], [4.766, 3.95, 9.731], [1.116, 1.819, 10.972], [3.227, 8.516, 6.607], [4.066, 8.629, 17.552], [10.121, 3.978, 11.753], [1.903, 10.036, 13.433], [3.613, 6.975, 6.279], [5.511, 4.0, 12.989], [9.674, 1.306, 12.591], [6.135, 9.835, 6.209], [4.195, 9.73, 14.92], [0.512, 7.299, 9.045], [9.015, 6.025, 10.044], [0.296, 9.447, 7.806], [5.799, 5.492, 6.583], [5.54, 8.206, 16.673], [1.058, 9.846, 10.09], [1.483, 0.125, 22.253], [5.318, 8.88, 21.774], [1.141, 5.568, 17.917], [0.115, 0.129, 23.726], [0.78, 7.13, 20.135], [9.32, 1.875, 23.353], [1.483, 7.126, 22.252], [9.32, 8.874, 23.356], [6.028, 4.918, 18.085], [9.218, 7.292, 15.684], [1.526, 1.812, 18.132], [8.818, 8.6, 18.759], [5.363, 7.128, 23.732], [7.818, 0.033, 18.277], [8.175, 0.125, 23.781], [4.866, 5.437, 19.67], [2.595, 1.875, 21.969], [0.127, 5.261, 19.549], [7.898, 4.51, 16.486], [4.057, 3.548, 19.629], [0.116, 7.128, 23.726], [8.175, 3.626, 23.78], [4.068, 8.874, 23.357], [6.732, 7.126, 22.258], [6.944, 1.899, 18.184], [0.068, 5.381, 21.768], [2.655, 0.139, 18.083], [7.843, 1.876, 21.97], [10.439, 4.936, 14.662], [4.556, 3.956, 15.656], [7.726, 3.81, 18.416], [1.483, 3.626, 22.252], [5.042, 8.843, 19.644], [8.174, 7.125, 23.782], [5.364, 0.127, 23.73], [7.844, 5.376, 21.969], [6.459, 7.147, 20.022], [5.277, 1.837, 19.551], [7.846, 8.875, 21.97], [5.364, 3.627, 23.732], [4.067, 5.375, 23.358], [2.142, 0.194, 16.131], [1.298, 3.685, 20.173], [4.068, 1.874, 23.359], [5.896, 5.335, 16.07], [6.785, 7.103, 17.081], [0.069, 8.88, 21.769], [5.317, 5.38, 21.774], [9.469, 0.414, 19.34], [0.115, 3.627, 23.724], [2.923, 3.626, 23.78], [4.13, 1.669, 17.796], [3.678, 5.547, 17.913], [0.289, 1.909, 19.673], [6.599, 3.581, 20.159], [6.732, 0.124, 22.258], [6.559, 0.091, 20.098], [8.495, 10.456, 16.358], [6.243, 9.272, 17.9], [2.923, 0.125, 23.78], [2.464, 7.123, 17.397], [0.068, 1.88, 21.767], [2.596, 8.876, 21.966], [1.37, 0.096, 20.108], [9.319, 5.375, 23.354], [6.732, 3.626, 22.258], [5.317, 1.881, 21.774], [8.522, 1.253, 14.392], [4.657, 6.235, 11.34], [2.922, 7.125, 23.779], [0.114, 8.987, 19.628], [2.595, 5.376, 21.968], [3.603, 10.245, 11.827], [6.543, 0.799, 14.471], [2.959, 3.547, 17.569], [4.012, 2.114, 11.359], [4.006, 0.059, 19.681], [8.389, 8.84, 15.414], [10.221, 9.183, 12.182], [8.694, 5.647, 19.022], [8.836, 9.705, 13.83], [1.488, 8.842, 18.162], [0.09, 7.398, 12.986], [2.59, 5.551, 10.445], [9.579, 3.325, 18.974], [1.129, 6.443, 14.15], [2.729, 8.11, 11.599], [5.455, 9.681, 12.686], [8.794, 5.594, 15.288], [7.737, 7.14, 18.658], [3.659, 3.451, 13.629], [3.494, 1.391, 13.982], [3.888, 7.215, 19.844], [7.224, 5.483, 14.194]]}, "structure_after_r2SCAN": {"cell_angstrom": [10.5, 10.5, 29.0], "elements": "O O Si Si O O O O O Si O O O Si Si Si O O Si O Si O O Si O Si O Si O O O O O O O Si Si O Si O Si Si Si O O O Si Si O Si O O O O Si O O Si O O O O O O Si O O O O O Si O Hf O O O O Hf Hf Hf O O O O O Hf O Hf O Hf O O O O Hf Hf O O Hf O O O Hf Hf Hf O O O O Hf O O Hf O O Hf Hf O O O O O O O O Hf O Hf O O O O Hf O O O Hf Hf O Hf O O Hf O Ce O Ce O O Ga Ce O O O O O O Ga O O Ga Ga Ce O O O", "tags": "0101110001010011111010110011101101100000001000010100000110111011010100112212122211112121211122221212111212221122211211221221111211121221222112121111111111111111111111", "positions_angstrom": [[4.548, 9.423, 6.259], [9.559, 3.621, 9.398], [1.286, 8.733, 8.868], [1.585, 0.906, 9.689], [6.491, 8.77, 15.05], [3.116, 0.39, 9.767], [8.358, 1.677, 8.429], [8.595, 7.397, 7.723], [8.01, 4.345, 7.534], [4.27, 5.412, 9.96], [7.079, 8.586, 5.77], [9.962, 2.309, 15.239], [4.397, 6.359, 8.646], [4.321, 5.8, 7.15], [5.767, 9.888, 14.019], [2.809, -0.063, 14.457], [9.104, 8.588, 10.266], [7.632, 4.421, 11.372], [9.064, 4.554, 10.624], [0.946, 1.65, 8.411], [9.353, 7.38, 9.213], [2.76, 8.645, 8.181], [5.93, 1.43, 9.663], [7.093, 4.184, 12.891], [8.089, 6.135, 5.543], [7.242, 4.876, 6.19], [7.858, 2.952, 13.555], [4.561, 2.358, 9.738], [1.922, 7.117, 15.487], [6.336, 0.711, 5.287], [2.627, 5.747, 13.065], [1.163, 2.854, 13.272], [6.229, 2.314, 7.327], [4.883, 6.861, 15.554], [1.991, 3.478, 15.463], [0.662, 1.818, 6.8], [0.393, 9.435, 6.193], [3.767, 2.085, 8.261], [6.037, 2.273, 5.729], [2.039, 2.406, 6.225], [8.977, 3.139, 7.998], [6.831, 1.205, 8.327], [0.57, 3.338, 14.743], [0.237, 0.528, 5.894], [6.647, 10.227, 7.706], [4.456, 2.57, 5.588], [3.451, 2.866, 6.844], [3.135, 6.487, 11.696], [1.895, 8.942, 5.752], [0.181, 2.479, 12.023], [9.952, 2.892, 6.716], [6.951, 3.549, 5.218], [3.434, 4.455, 7.126], [9.718, 8.455, 5.6], [8.378, 7.651, 6.135], [4.908, 3.969, 9.656], [1.16, 1.835, 10.917], [3.227, 8.516, 6.607], [4.252, 8.517, 17.281], [10.122, 3.976, 11.721], [1.83, 9.947, 13.245], [3.613, 6.975, 6.279], [5.498, 3.979, 12.82], [9.685, 1.286, 12.476], [6.135, 9.835, 6.209], [4.204, 9.547, 14.421], [0.512, 7.299, 9.045], [9.028, 6.03, 10.029], [0.296, 9.447, 7.806], [5.799, 5.492, 6.583], [5.681, 8.062, 16.414], [1.036, 9.846, 10.076], [1.7, -0.006, 21.976], [5.535, 8.748, 21.496], [1.406, 5.379, 17.708], [0.332, -0.002, 23.448], [0.971, 6.996, 19.842], [9.537, 1.744, 23.076], [1.7, 6.994, 21.974], [9.537, 8.742, 23.078], [6.209, 4.75, 17.855], [9.299, 7.235, 15.462], [1.68, 1.691, 17.867], [9.005, 8.461, 18.478], [5.58, 6.997, 23.455], [7.986, -0.099, 18.067], [8.392, -0.006, 23.504], [5.07, 5.324, 19.416], [2.812, 1.744, 21.692], [0.3, 5.123, 19.298], [7.979, 4.387, 16.205], [4.253, 3.45, 19.407], [0.333, 6.997, 23.449], [8.392, 3.494, 23.503], [4.284, 8.743, 23.08], [6.949, 6.994, 21.981], [7.121, 1.764, 17.917], [0.285, 5.25, 21.491], [2.828, 0.037, 17.887], [8.06, 1.744, 21.692], [10.505, 4.899, 14.54], [4.594, 3.791, 15.448], [7.914, 3.668, 18.123], [1.7, 3.494, 21.975], [5.241, 8.715, 19.382], [8.391, 6.993, 23.505], [5.58, -0.004, 23.453], [8.061, 5.245, 21.692], [6.656, 7.009, 19.744], [5.47, 1.731, 19.289], [8.063, 8.743, 21.692], [5.581, 3.496, 23.455], [4.284, 5.244, 23.081], [2.301, 0.022, 15.934], [1.494, 3.548, 19.889], [4.285, 1.743, 23.082], [5.928, 5.192, 15.87], [6.898, 6.942, 16.819], [0.286, 8.748, 21.492], [5.534, 5.249, 21.497], [9.653, 0.269, 19.105], [0.332, 3.495, 23.447], [3.14, 3.495, 23.503], [4.285, 1.565, 17.588], [3.944, 5.45, 17.597], [0.453, 1.784, 19.407], [6.819, 3.437, 19.888], [6.949, -0.007, 21.981], [6.762, -0.036, 19.834], [8.607, 10.393, 16.126], [6.442, 9.112, 17.652], [3.14, -0.006, 23.503], [2.638, 7.014, 17.228], [0.285, 1.749, 21.49], [2.813, 8.744, 21.688], [1.569, -0.02, 19.831], [9.536, 5.244, 23.077], [6.948, 3.494, 21.981], [5.534, 1.749, 21.497], [8.518, 1.22, 14.249], [4.747, 6.226, 11.312], [3.139, 6.994, 23.502], [0.29, 8.862, 19.366], [2.812, 5.244, 21.69], [3.719, 10.14, 11.698], [6.529, 0.746, 14.356], [3.079, 3.458, 17.395], [3.976, 2.149, 11.248], [4.211, -0.08, 19.449], [8.463, 8.777, 15.204], [10.248, 9.169, 12.086], [8.888, 5.523, 18.71], [8.798, 9.675, 13.619], [1.682, 8.732, 17.939], [0.142, 7.349, 12.852], [2.687, 5.457, 10.449], [9.768, 3.209, 18.705], [1.158, 6.418, 14.048], [2.826, 8.058, 11.504], [5.674, 9.677, 12.405], [8.82, 5.55, 15.06], [7.917, 7.009, 18.359], [3.65, 3.359, 13.457], [3.468, 1.274, 13.758], [4.059, 7.096, 19.55], [7.259, 5.445, 13.978]]}, "run_times": ["melt and quench of 2 cells with the learned potential PET-MAD, 64 runs (166 atoms): 2,570 to 5,156 s each on 4 vCPUs (AMD EPYC, Intel Xeon).", "r²SCAN relaxation, 128 runs (166 atoms): 388 to 4,850 s each on 16 vCPUs (AMD EPYC, Intel Xeon).", "HSE06 single point, 4 runs (166 atoms): 879 to 1,239 s each on 16 vCPUs (AMD EPYC, Intel Xeon)."]}